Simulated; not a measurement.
{"formula": "CuTi2O2(PO4)2", "space_group": "P2_1/c", "property": "lattice thermal conductivity", "of": {"temperature_K": 300}, "method": {"name": "the phonons' Boltzmann equation with three-phonon, four-phonon and isotope scattering but none by spins, and wave-like tunnelling between branches, on forces from r²SCAN", "program": "The DFT code, phono3py 4.13 and FourPhonon 1.3, with our own scripts for the force constants", "known_error": "In our test of r²SCAN near 300 K on 44 crystals that are bonded in three dimensions, it lay typically 13% above single crystals' measured values and 50% above polycrystals', and one in ten was off by a factor of 2. None of those was a metal or a magnet, or held hydrogen."}, "notes": ["The crystal is taken as perfectly ordered, and any mixing of its elements on one kind of site, as in a solid solution, would usually lower the conductivity, and greatly if their masses differ widely.", "The conductivity is a mean over directions, for the perfect lattice as it is at 0 K, whether or not that survives to this temperature.", "The force constants were fitted to the forces in 70 randomly displaced supercells, with Born charges found by perturbation theory with PBEsol+U, on the crystal as relaxed in that, with a U of 7 eV on Cu.", "The forces are those of the ferromagnetic state that was calculated, at 0 K. Heat that the spins carry is left out, and so is their scattering of phonons. That scattering would lower the lattice's part, above all where the spins are disordered. In our test at 300 K, MnF₂, MnO and MnTe, and NiO and Fe₂O₃ with a U, came out at 0.7 to 1.4 times their measured conductivities, but Cr₂O₃ at 3.4 times.", "The strongest bonds set the cubic forces' share, which says little of a loosely held atom.", "The carriers' medians are weighted by the heat that each mode carries, and that of the free path needn't be the product of the other two. These medians follow whichever modes still carry the heat, so more scattering can raise them.", "Branches are counted from the lowest at each wavevector.", "The phonons' mesh has 175 wavevectors, and a listed mode's share of the heat is that of all its equivalent wavevectors together. The modes nearest Γ also stand for the longer waves that the mesh misses, so their shares, and those of the lowest frequencies, depend on the mesh. The four-phonon rates are sampled at random, so the lifetime and share of a mode that is scattered mostly that way can be far off.", "Tunnelling between branches is in the conductivity, and is left out of the shares of the heat and of the medians.", "The grains' walls are taken to scatter every phonon. The values by axis within one grain have the bulk crystal's tunnelling.", "An element's sites are numbered in the order in which the structure lists them.", "The heat capacity and the diffusivity too are the vibrations' alone.", "Wavevectors q are in the reciprocal axes of the conventional cell.", "The remaining notes are on the crystal's structure and ground state.", "r²SCAN can choose the wrong magnetic order, or give one to a crystal that really has none."], "caution": "The crystal's structure or ground state is in some doubt; see the notes after the results.", "values": {"conductivity_W_per_m_K": 3.7, "conductivity_by_axis_W_per_m_K": {"a": 3.6, "b": 4.0, "c": 3.1}, "principal_conductivities_W_per_m_K": [3.1, 4.0, 4.0], "isotopically_pure_conductivity_W_per_m_K": 3.7, "conductivity_in_100_nm_grains_W_per_m_K": 3.0, "conductivity_by_axis_within_one_100_nm_grain_W_per_m_K": {"a": 2.9, "b": 3.3, "c": 2.6}, "frequency_below_which_heat_is_carried_in_100_nm_grains_cm-1": {"50%": 87, "90%": 320}, "percent_of_heat_by_the_lowest_three_branches_in_100_nm_grains": 48, "lattice_thermal_diffusivity_mm2_per_s": 1.6, "isochoric_heat_capacity_MJ_per_m3_K": 2.35, "heat_carriers": {"median_free_path_nm": 14, "median_speed_km_per_s": 3.2, "median_lifetime_ps": 4.4, "percent_of_heat_capacity_that_carries_half_the_heat": 1.1}, "frequency_below_which_heat_is_carried_cm-1": {"50%": 72, "90%": 271}, "percent_of_heat_by_frequency_cm-1": {"0 to 50": 28, "50 to 100": 36, "100 to 150": 12, "150 to 200": 9, "200 to 250": 4, "250 to 300": 3, "300 to 350": 2, "350 to 400": 1, "400 to 450": 2, "over 450": 3}, "percent_of_heat_by_branch": {"1": 24, "2": 23, "3": 10, "4": 6, "5": 1, "6": 2, "7 to 90": 33}, "modes_that_carry_the_most_heat": [{"branch": 1, "at": "q = (1/7, 0, 0)", "equivalent_wavevectors": 2, "frequency_cm-1": 26, "speed_km_per_s": 3.2, "lifetime_ps": 56, "percent_of_heat": 3.9}, {"branch": 3, "at": "q = (0, 1/5, 0)", "equivalent_wavevectors": 2, "frequency_cm-1": 56, "speed_km_per_s": 6.0, "lifetime_ps": 13, "percent_of_heat": 3.9}, {"branch": 2, "at": "q = (1/7, 0, 0)", "equivalent_wavevectors": 2, "frequency_cm-1": 36, "speed_km_per_s": 4.4, "lifetime_ps": 26, "percent_of_heat": 3.6}, {"branch": 2, "at": "q = (0, 1/5, 0)", "equivalent_wavevectors": 2, "frequency_cm-1": 39, "speed_km_per_s": 4.4, "lifetime_ps": 20, "percent_of_heat": 3.3}, {"branch": 1, "at": "q = (1/7, 0, −1/5)", "equivalent_wavevectors": 2, "frequency_cm-1": 31, "speed_km_per_s": 3.4, "lifetime_ps": 26, "percent_of_heat": 2.7}, {"branch": 1, "at": "q = (1/7, 1/5, 0)", "equivalent_wavevectors": 4, "frequency_cm-1": 36, "speed_km_per_s": 3.7, "lifetime_ps": 13, "percent_of_heat": 2.5}, {"branch": 3, "at": "q = (1/7, 0, 0)", "equivalent_wavevectors": 2, "frequency_cm-1": 56, "speed_km_per_s": 6.9, "lifetime_ps": 6.6, "percent_of_heat": 2.1}, {"branch": 2, "at": "q = (1/7, 1/5, −1/5)", "equivalent_wavevectors": 4, "frequency_cm-1": 47, "speed_km_per_s": 3.5, "lifetime_ps": 12, "percent_of_heat": 2.1}], "heat_capacity_weighted_anharmonic_linewidth_percent_of_frequency": 2.2, "cubic_forces_at_classical_thermal_displacements_percent_of_harmonic": 13, "four_phonon_percent_of_heat_carrying_phonons_scattering": 21, "tunnelling_percent_of_conductivity": 18}, "structure": {"cell": {"a": 7.055, "b": 7.845, "c": 7.281, "beta": 119.11}, "sites": [["Cu", "2a", 0, 0, 0], ["Ti", "4e", 0.2626, 0.2184, 0.4644], ["P", "4e", 0.2502, 0.5977, 0.2521], ["O", "4e", 0.0565, 0.7122, 0.1221], ["O", "4e", 0.1843, 0.029, 0.8755], ["O", "4e", 0.2248, 0.1474, 0.2222], ["O", "4e", 0.3126, 0.0096, 0.6142], ["O", "4e", 0.4413, 0.7075, 0.4032]], "relaxed_in": "r²SCAN", "starting_structure": "a calculated one from the Materials Project"}, "ground_state": {"method": "r²SCAN", "program": "dft", "energy_above_hull_meV_per_atom": 0, "magnetic_order": "ferromagnetic", "kind_of_order_is_decided_in_this_method": false}, "notes_on_the_results": {"notes": ["The direction of the lowest principal value lies 11° from c.", "The conductivity would be 27% higher without four-phonon scattering, and unchanged in the relaxation-time approximation.", "Our own correction for the longest sound waves, which phono3py's mesh samples poorly, gives 13% of the conductivity.", "Tunnelling isn't calculated again for the mean values without four-phonon scattering, with one isotope of each element and in grains, but is held at 0.66 W/(m K).", "By the fitted force constants, the lowest optical mode at Γ is 63 cm⁻¹, with 95% of its kinetic energy on O (30% on O1 and 23% on O4); and the lowest mode of the waves that double the cell, at q = (1/2, 0, 0), is 61 cm⁻¹, moving the atoms mostly along c, with 42% of its kinetic energy on O (17% on O2), 25% on Ti and 24% on Cu.", "A separate calculation of its harmonic spectrum, by frozen waves, found no imaginary mode at its own wavevectors.", "The remaining notes are on the crystal's structure and ground state.", "The magnetic order is undecided, since the lowest states are too close to rank with confidence.", "The gap depends on the order: in r²SCAN and on the same k-points, another state, with opposed spins and no net moment, has a gap that is 0.16 eV wider.", "Without a U, the gap in r²SCAN of a compound with moments on an open d shell can be several times too narrow."]}, "run_times": {"this_property": ["Drawing of randomly displaced supercells: 5 s on 4 vCPUs (Intel Xeon).", "r²SCAN single point, 74 runs (spin-polarised): from 41 s (90 atoms, 2×2×2 k-mesh) to 4.2 min (150 atoms, 16 k-points) on 16 vCPUs (AMD EPYC), summing to 2.0 h.", "PBEsol+U single point, 2 runs (30 atoms, 32 k-points, spin-polarised): 23 to 32 s each on 4 vCPUs (AMD EPYC).", "PBEsol+U single point (30 atoms, 120 k-points, spin-polarised): 22 s on 16 vCPUs (AMD EPYC).", "PBEsol+U search for the lowest filling of the orbitals (30 atoms, 8 k-points, spin-polarised, light settings): 33 s on 4 vCPUs (AMD EPYC).", "PBEsol+U relaxation (30 atoms, 32 k-points, spin-polarised, 7 steps): 27 s on 16 vCPUs (AMD EPYC).", "PBEsol+U single point with band energies, 3 runs (30 atoms, 120 k-points, spin-polarised): from 30 s (bands at 36 k-points) to 51 s (bands at 76 k-points) on 16 vCPUs (AMD EPYC), summing to 1.9 min.", "PBEsol+U DFPT permittivity and Born charges with their ground state (30 atoms, 48 k-points, 4×4×4 k-mesh for the field's response in a reduced basis, spin-polarised): 5.4 min on 16 vCPUs (AMD EPYC).", "phono3py and FourPhonon, phonon Boltzmann transport with three-phonon scattering and randomly sampled four-phonon processes, after a fit of force constants to given forces (30 atoms, 175 three-phonon q-points): 9.2 min on 16 vCPUs (AMD EPYC).", "Together these used 36 vCPU-hours."]}}